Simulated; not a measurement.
{"series": "Wet etching of SiH(OSiH₃)(SiH₃)–SiH₃, with 3 further water molecules", "what_changes": "the etchant", "about": "These values are gathered from the members' own records, and the series may have further members that aren't given here. A pair of members is compared in the methods that have both. The methods disagree on it if two put it in opposite orders, each by more than any stated margin, and it's otherwise too close to tell if one is within that margin. Signs are counted likewise. A percentage is null where the mean size is within the margin. Agreement between methods doesn't show that they're right.", "quantities": [{"quantity": "the free-energy barrier at 25 °C, in kJ/mol, as the largest rise from the separate reactants, their complex or an intermediate", "methods_and_checks": ["Each cluster is a free molecule, whose name gives the bond that breaks after a dash, or as atoms 1 and 2 of its SMILES, and one step's rate isn't a film's etch rate. The functionals' values are def2-TZVPD single points by PySCF 2.15.1, in SMD water unless another continuum is named, on B3LYP-D4's structures, which a learned potential proposed, and with B3LYP-D4's vibrations. Any CCSD(T) is Psi4 1.11's DLPNO, with MP2's correction to the basis limit and ωB97M-V's solvation. The separate reactants are the cluster alone, and the etchant with its waters, each at 1 mol/L but for water, which is pure. Every method's barrier is along the path whose top is the lowest found by ωB97M-V, though it may start from a minimum beside that path, and every method's highest free energy is on that same path, which needn't be the lowest by the other methods. These calculations missed their check against measurements. ωB97M-V's barriers are 13 kJ/mol (17%) off on average for molecules in water, and order 49 of 53 clearly different pairs rightly, but its differences are about as far off as the measured ones are large. Against films' etch rates it's 27 kJ/mol (30%) off for Si, Ge and their compounds, and 44 (54%) too low for metals' oxides. It orders only 24 of 35 clear pairs of films rightly, and wrongly makes nitride faster than silica in dilute HF, and Ge slower than Si in H₂O₂.", {"for": ["OH⁻", "H₃O⁺ (hydrolysis)", "water, helped by H₃PO₄", "water, helped by NH₃", "OH⁻ with N(CH₃)₄⁺"], "about": "Water's own path also runs in such a bath, so a barrier above water's doesn't mean that this etchant slows the step."}, {"for": ["H₃O⁺ (hydrolysis)"], "about": "H₃O⁺ has to stay beside the bond, and one of its own few waters attacks, so its barrier is probably higher than in a bath. "}, {"for": ["HF with H₃O⁺", "F⁻ with NH₄⁺", "HF₂⁻ with NH₄⁺", "OH⁻ with N(CH₃)₄⁺", "H₂O₂ with HF, as an oxidant", "H₂O₂ with F⁻, as an oxidant", "H₂O₂ with NH₃, as an oxidant", "H₂O₂ with HCl, as an oxidant", "peracetic acid with HF, as an oxidant", "H₂SO₅, as an oxidant"], "about": "The etchant's parts start together, and the cost of bringing them together from a dilute bath is left out."}, {"for": ["H₂O₂, as an oxidant", "HO₂⁻, as an oxidant", "peracetic acid, as an oxidant", "H₂O₂ with HF, as an oxidant", "H₂O₂ with F⁻, as an oxidant", "H₂O₂ with NH₃, as an oxidant", "H₂O₂ with HCl, as an oxidant", "peracetic acid with HF, as an oxidant", "H₂SO₅, as an oxidant"], "about": "In our oxidations by peroxides, ωB97M-V is on average 14 kJ/mol (about 12% of the barrier) above CCSD(T) at 100 highest saddles whose O–O is over 1.7 Å, by up to 49, but on average level with it at 292 shorter ones. So a barrier with a long O–O is probably too high, and its choice between two mechanisms with unlike O–O lengths is unreliable."}, {"for": ["H₂O₂, as an oxidant", "HO₂⁻, as an oxidant", "peracetic acid, as an oxidant", "H₂O₂ with HF, as an oxidant", "H₂O₂ with F⁻, as an oxidant", "H₂O₂ with NH₃, as an oxidant", "H₂O₂ with HCl, as an oxidant", "peracetic acid with HF, as an oxidant", "H₂SO₅, as an oxidant", "ClO⁻, as an oxidant"], "about": "The products' complex is the lowest oxidised form that was found, which may lie further steps beyond the last saddle."}, {"for": ["ClO⁻, as an oxidant"], "about": "The search sought only the transfer of the oxidant's O, and not of its Cl, which may be much faster."}], "members": [{"member": "water", "note": "Associative.", "ωB97M-V": 106.2, "PBE0-D3(BJ)": 105.7, "r²SCAN-D4": 102.9, "LC-ωPBE-D3(BJ)": 120.0, "CCSD(T)": 122.4, "ωB97M-V in C-PCM": 118.2}, {"member": "OH⁻", "note": "Associative. Its record lists a doubt.", "ωB97M-V": 33.2, "PBE0-D3(BJ)": 37.0, "r²SCAN-D4": 32.0, "LC-ωPBE-D3(BJ)": 38.1, "CCSD(T)": 41.7, "ωB97M-V in C-PCM": 39.7}, {"member": "H₃O⁺ (hydrolysis)", "note": "Direct.", "PBE0-D3(BJ)": 161.0, "r²SCAN-D4": 156.1, "LC-ωPBE-D3(BJ)": 172.3, "CCSD(T)": 180.2, "ωB97M-V in C-PCM": 175.8}, {"member": "HF", "note": "Associative.", "ωB97M-V": 86.4, "PBE0-D3(BJ)": 90.0, "r²SCAN-D4": 84.0, "LC-ωPBE-D3(BJ)": 100.1, "CCSD(T)": 104.8, "ωB97M-V in C-PCM": 99.0}, {"member": "F⁻", "note": "Associative. Its record lists a doubt.", "ωB97M-V": 63.6, "PBE0-D3(BJ)": 75.8, "r²SCAN-D4": 69.0, "LC-ωPBE-D3(BJ)": 87.9, "CCSD(T)": 80.2, "ωB97M-V in C-PCM": 59.9}, {"member": "HF₂⁻", "note": "Associative.", "ωB97M-V": 77.8, "PBE0-D3(BJ)": 86.7, "r²SCAN-D4": 75.7, "LC-ωPBE-D3(BJ)": 98.6, "ωB97M-V in C-PCM": 73.5}, {"member": "HF with H₃O⁺", "note": "Direct. Its zero leaves out the coming together of HF and H₃O⁺ from a dilute bath, whose free energy is +21 kJ/mol by ωB97M-V at 1 mol/L, from three waters round each.", "ωB97M-V": 126.7, "PBE0-D3(BJ)": 129.8, "r²SCAN-D4": 127.7, "LC-ωPBE-D3(BJ)": 140.7, "ωB97M-V in C-PCM": 158.1}, {"member": "F⁻ with NH₄⁺", "note": "Associative. Its zero leaves out the coming together of F⁻ and NH₄⁺ from a dilute bath, whose free energy is −6 kJ/mol by ωB97M-V at 1 mol/L, from three waters round each.", "ωB97M-V": 85.0, "PBE0-D3(BJ)": 91.1, "r²SCAN-D4": 91.4, "LC-ωPBE-D3(BJ)": 104.4, "ωB97M-V in C-PCM": 82.4}, {"member": "HF₂⁻ with NH₄⁺", "note": "Associative. Its zero leaves out the coming together of HF₂⁻ and NH₄⁺ from a dilute bath, whose free energy is +11 kJ/mol by ωB97M-V at 1 mol/L, from three waters round each. Its record lists a doubt.", "ωB97M-V": 79.9, "PBE0-D3(BJ)": 86.5, "r²SCAN-D4": 82.9, "LC-ωPBE-D3(BJ)": 96.5, "ωB97M-V in C-PCM": 87.9}, {"member": "water, helped by H₃PO₄", "note": "Associative.", "ωB97M-V": 122.6, "PBE0-D3(BJ)": 122.2, "r²SCAN-D4": 120.4, "LC-ωPBE-D3(BJ)": 134.6, "ωB97M-V in C-PCM": 134.1}, {"member": "water, helped by NH₃", "note": "Associative.", "ωB97M-V": 51.9, "PBE0-D3(BJ)": 53.7, "r²SCAN-D4": 50.7, "LC-ωPBE-D3(BJ)": 64.2, "ωB97M-V in C-PCM": 60.8}, {"member": "OH⁻ with N(CH₃)₄⁺", "note": "Associative. Its zero leaves out the coming together of C₄H₁₂N⁺ and OH⁻ from a dilute bath, whose free energy is +6 kJ/mol by ωB97M-V at 1 mol/L, from three waters round each. Its record lists a doubt.", "ωB97M-V": 24.4, "PBE0-D3(BJ)": 27.5, "r²SCAN-D4": 25.2, "LC-ωPBE-D3(BJ)": 27.5, "ωB97M-V in C-PCM": 31.0}, {"member": "NH₂O⁻", "note": "Associative.", "ωB97M-V": 55.3, "PBE0-D3(BJ)": 57.6, "r²SCAN-D4": 53.4, "LC-ωPBE-D3(BJ)": 66.1, "ωB97M-V in C-PCM": 48.2}, {"member": "H₂O₂, as an oxidant", "note": "Oxidation in several steps.", "ωB97M-V": 93.6, "PBE0-D3(BJ)": 81.2, "r²SCAN-D4": 60.5, "LC-ωPBE-D3(BJ)": 103.3, "ωB97M-V in C-PCM": 100.9}, {"member": "HO₂⁻, as an oxidant", "note": "Oxidation in several steps.", "ωB97M-V": 40.9, "PBE0-D3(BJ)": 46.9, "r²SCAN-D4": 38.9, "LC-ωPBE-D3(BJ)": 51.3, "ωB97M-V in C-PCM": 42.4}, {"member": "peracetic acid, as an oxidant", "note": "Oxidation in several steps.", "ωB97M-V": 87.6, "PBE0-D3(BJ)": 78.2, "r²SCAN-D4": 53.8, "LC-ωPBE-D3(BJ)": 105.0, "ωB97M-V in C-PCM": 103.4}, {"member": "H₂O₂ with HF, as an oxidant", "note": "Oxidation in several steps. Its zero leaves out the coming together of HF and H₂O₂ from a dilute bath, whose free energy is +10 kJ/mol by ωB97M-V at 1 mol/L, from three waters round each.", "ωB97M-V": 107.4, "PBE0-D3(BJ)": 93.8, "LC-ωPBE-D3(BJ)": 126.0, "ωB97M-V in C-PCM": 116.4}, {"member": "H₂O₂ with F⁻, as an oxidant", "note": "Oxidation in several steps. Its zero leaves out the coming together of F⁻ and H₂O₂ from a dilute bath, whose free energy is −6 kJ/mol by ωB97M-V at 1 mol/L, from three waters round each.", "ωB97M-V": 93.7, "PBE0-D3(BJ)": 85.2, "r²SCAN-D4": 56.4, "LC-ωPBE-D3(BJ)": 119.8, "ωB97M-V in C-PCM": 82.7}, {"member": "H₂O₂ with NH₃, as an oxidant", "note": "Oxidation in several steps. Its zero leaves out the coming together of NH₃ and H₂O₂ from a dilute bath, whose free energy is +3 kJ/mol by ωB97M-V at 1 mol/L, from three waters round each.", "ωB97M-V": 48.5, "PBE0-D3(BJ)": 40.1, "r²SCAN-D4": 31.8, "LC-ωPBE-D3(BJ)": 68.9, "ωB97M-V in C-PCM": 55.9}, {"member": "H₂O₂ with HCl, as an oxidant", "note": "Oxidation in one step. Its zero leaves out the coming together of Cl⁻, H₃O⁺ and H₂O₂ from a dilute bath, whose free energy is +42 kJ/mol by ωB97M-V at 1 mol/L, from three waters round each.", "ωB97M-V": 113.2, "PBE0-D3(BJ)": 107.1, "r²SCAN-D4": 80.8, "LC-ωPBE-D3(BJ)": 129.1, "ωB97M-V in C-PCM": 119.1}, {"member": "peracetic acid with HF, as an oxidant", "note": "Oxidation in several steps. Its zero leaves out the coming together of C₂H₄O₃ and HF from a dilute bath, whose free energy is +7 kJ/mol by ωB97M-V at 1 mol/L, from three waters round each.", "ωB97M-V": 92.1, "PBE0-D3(BJ)": 81.8, "r²SCAN-D4": 72.1, "LC-ωPBE-D3(BJ)": 106.2, "ωB97M-V in C-PCM": 100.1}, {"member": "H₂SO₅, as an oxidant", "note": "Oxidation in several steps. Its zero leaves out the coming together of HSO₅⁻ and H₃O⁺ from a dilute bath, whose free energy is +20 kJ/mol by ωB97M-V at 1 mol/L, from three waters round each.", "ωB97M-V": 108.9, "PBE0-D3(BJ)": 103.6, "LC-ωPBE-D3(BJ)": 121.6, "ωB97M-V in C-PCM": 108.8}, {"member": "ClO⁻, as an oxidant", "note": "Oxidation in one step.", "ωB97M-V": 43.0, "PBE0-D3(BJ)": 49.1, "LC-ωPBE-D3(BJ)": 51.8, "ωB97M-V in C-PCM": 40.9}]}, {"quantity": "the path's highest free energy above the separate reactants at 25 °C, in kJ/mol", "methods_and_checks": ["Each cluster is a free molecule, whose name gives the bond that breaks after a dash, or as atoms 1 and 2 of its SMILES, and one step's rate isn't a film's etch rate. The functionals' values are def2-TZVPD single points by PySCF 2.15.1, in SMD water unless another continuum is named, on B3LYP-D4's structures, which a learned potential proposed, and with B3LYP-D4's vibrations. Any CCSD(T) is Psi4 1.11's DLPNO, with MP2's correction to the basis limit and ωB97M-V's solvation. The separate reactants are the cluster alone, and the etchant with its waters, each at 1 mol/L but for water, which is pure. Every method's barrier is along the path whose top is the lowest found by ωB97M-V, though it may start from a minimum beside that path, and every method's highest free energy is on that same path, which needn't be the lowest by the other methods. These calculations missed their check against measurements. ωB97M-V's barriers are 13 kJ/mol (17%) off on average for molecules in water, and order 49 of 53 clearly different pairs rightly, but its differences are about as far off as the measured ones are large. Against films' etch rates it's 27 kJ/mol (30%) off for Si, Ge and their compounds, and 44 (54%) too low for metals' oxides. It orders only 24 of 35 clear pairs of films rightly, and wrongly makes nitride faster than silica in dilute HF, and Ge slower than Si in H₂O₂.", {"for": ["OH⁻", "H₃O⁺ (hydrolysis)", "water, helped by H₃PO₄", "water, helped by NH₃", "OH⁻ with N(CH₃)₄⁺"], "about": "Water's own path also runs in such a bath, so a barrier above water's doesn't mean that this etchant slows the step."}, {"for": ["H₃O⁺ (hydrolysis)"], "about": "H₃O⁺ has to stay beside the bond, and one of its own few waters attacks, so its barrier is probably higher than in a bath. "}, {"for": ["HF with H₃O⁺", "F⁻ with NH₄⁺", "HF₂⁻ with NH₄⁺", "OH⁻ with N(CH₃)₄⁺", "H₂O₂ with HF, as an oxidant", "H₂O₂ with F⁻, as an oxidant", "H₂O₂ with NH₃, as an oxidant", "H₂O₂ with HCl, as an oxidant", "peracetic acid with HF, as an oxidant", "H₂SO₅, as an oxidant"], "about": "The etchant's parts start together, and the cost of bringing them together from a dilute bath is left out."}, {"for": ["H₂O₂, as an oxidant", "HO₂⁻, as an oxidant", "peracetic acid, as an oxidant", "H₂O₂ with HF, as an oxidant", "H₂O₂ with F⁻, as an oxidant", "H₂O₂ with NH₃, as an oxidant", "H₂O₂ with HCl, as an oxidant", "peracetic acid with HF, as an oxidant", "H₂SO₅, as an oxidant"], "about": "In our oxidations by peroxides, ωB97M-V is on average 14 kJ/mol (about 12% of the barrier) above CCSD(T) at 100 highest saddles whose O–O is over 1.7 Å, by up to 49, but on average level with it at 292 shorter ones. So a barrier with a long O–O is probably too high, and its choice between two mechanisms with unlike O–O lengths is unreliable."}, {"for": ["H₂O₂, as an oxidant", "HO₂⁻, as an oxidant", "peracetic acid, as an oxidant", "H₂O₂ with HF, as an oxidant", "H₂O₂ with F⁻, as an oxidant", "H₂O₂ with NH₃, as an oxidant", "H₂O₂ with HCl, as an oxidant", "peracetic acid with HF, as an oxidant", "H₂SO₅, as an oxidant", "ClO⁻, as an oxidant"], "about": "The products' complex is the lowest oxidised form that was found, which may lie further steps beyond the last saddle."}, {"for": ["ClO⁻, as an oxidant"], "about": "The search sought only the transfer of the oxidant's O, and not of its Cl, which may be much faster."}], "members": [{"member": "water", "ωB97M-V": 106.2, "PBE0-D3(BJ)": 105.7, "r²SCAN-D4": 102.9, "LC-ωPBE-D3(BJ)": 120.0, "CCSD(T)": 122.4, "ωB97M-V in C-PCM": 118.2}, {"member": "OH⁻", "ωB97M-V": 33.2, "PBE0-D3(BJ)": 37.0, "r²SCAN-D4": 32.0, "LC-ωPBE-D3(BJ)": 38.1, "CCSD(T)": 41.7, "ωB97M-V in C-PCM": 39.7}, {"member": "H₃O⁺ (hydrolysis)", "PBE0-D3(BJ)": 161.0, "r²SCAN-D4": 156.1, "LC-ωPBE-D3(BJ)": 172.3, "CCSD(T)": 180.2, "ωB97M-V in C-PCM": 175.8}, {"member": "HF", "ωB97M-V": 86.4, "PBE0-D3(BJ)": 90.0, "r²SCAN-D4": 84.0, "LC-ωPBE-D3(BJ)": 100.1, "CCSD(T)": 104.8, "ωB97M-V in C-PCM": 99.0}, {"member": "F⁻", "ωB97M-V": 63.6, "PBE0-D3(BJ)": 75.8, "r²SCAN-D4": 69.0, "LC-ωPBE-D3(BJ)": 87.9, "CCSD(T)": 80.2, "ωB97M-V in C-PCM": 59.9}, {"member": "HF₂⁻", "ωB97M-V": 77.8, "PBE0-D3(BJ)": 86.7, "r²SCAN-D4": 75.7, "LC-ωPBE-D3(BJ)": 98.6, "ωB97M-V in C-PCM": 73.5}, {"member": "HF with H₃O⁺", "ωB97M-V": 126.7, "PBE0-D3(BJ)": 129.8, "r²SCAN-D4": 127.7, "LC-ωPBE-D3(BJ)": 140.7, "ωB97M-V in C-PCM": 158.1}, {"member": "F⁻ with NH₄⁺", "ωB97M-V": 85.0, "PBE0-D3(BJ)": 91.1, "r²SCAN-D4": 91.4, "LC-ωPBE-D3(BJ)": 104.4, "ωB97M-V in C-PCM": 82.4}, {"member": "HF₂⁻ with NH₄⁺", "ωB97M-V": 79.9, "PBE0-D3(BJ)": 86.5, "r²SCAN-D4": 82.9, "LC-ωPBE-D3(BJ)": 96.5, "ωB97M-V in C-PCM": 87.9}, {"member": "water, helped by H₃PO₄", "ωB97M-V": 122.6, "PBE0-D3(BJ)": 122.2, "r²SCAN-D4": 120.4, "LC-ωPBE-D3(BJ)": 134.6, "ωB97M-V in C-PCM": 134.1}, {"member": "water, helped by NH₃", "ωB97M-V": 51.9, "PBE0-D3(BJ)": 53.7, "r²SCAN-D4": 50.7, "LC-ωPBE-D3(BJ)": 64.2, "ωB97M-V in C-PCM": 60.8}, {"member": "OH⁻ with N(CH₃)₄⁺", "ωB97M-V": 24.4, "PBE0-D3(BJ)": 27.5, "r²SCAN-D4": 25.2, "LC-ωPBE-D3(BJ)": 27.5, "ωB97M-V in C-PCM": 31.0}, {"member": "NH₂O⁻", "ωB97M-V": 39.2, "PBE0-D3(BJ)": 49.5, "r²SCAN-D4": 42.3, "LC-ωPBE-D3(BJ)": 58.1, "ωB97M-V in C-PCM": 33.6}, {"member": "H₂O₂, as an oxidant", "ωB97M-V": 93.6, "PBE0-D3(BJ)": 81.2, "r²SCAN-D4": 60.5, "LC-ωPBE-D3(BJ)": 103.3, "ωB97M-V in C-PCM": 100.9}, {"member": "HO₂⁻, as an oxidant", "ωB97M-V": 40.9, "PBE0-D3(BJ)": 46.9, "r²SCAN-D4": 38.9, "LC-ωPBE-D3(BJ)": 51.3, "ωB97M-V in C-PCM": 42.4}, {"member": "peracetic acid, as an oxidant", "ωB97M-V": 87.6, "PBE0-D3(BJ)": 78.2, "r²SCAN-D4": 53.8, "LC-ωPBE-D3(BJ)": 105.0, "ωB97M-V in C-PCM": 103.4}, {"member": "H₂O₂ with HF, as an oxidant", "ωB97M-V": 107.4, "PBE0-D3(BJ)": 93.8, "LC-ωPBE-D3(BJ)": 126.0, "ωB97M-V in C-PCM": 116.4}, {"member": "H₂O₂ with F⁻, as an oxidant", "ωB97M-V": 93.7, "PBE0-D3(BJ)": 85.2, "r²SCAN-D4": 56.4, "LC-ωPBE-D3(BJ)": 119.8, "ωB97M-V in C-PCM": 82.7}, {"member": "H₂O₂ with NH₃, as an oxidant", "ωB97M-V": 48.5, "PBE0-D3(BJ)": 40.1, "r²SCAN-D4": 31.8, "LC-ωPBE-D3(BJ)": 68.9, "ωB97M-V in C-PCM": 55.9}, {"member": "H₂O₂ with HCl, as an oxidant", "ωB97M-V": 113.2, "PBE0-D3(BJ)": 107.1, "r²SCAN-D4": 80.8, "LC-ωPBE-D3(BJ)": 129.1, "ωB97M-V in C-PCM": 119.1}, {"member": "peracetic acid with HF, as an oxidant", "ωB97M-V": 92.1, "PBE0-D3(BJ)": 81.8, "r²SCAN-D4": 72.1, "LC-ωPBE-D3(BJ)": 106.2, "ωB97M-V in C-PCM": 100.1}, {"member": "H₂SO₅, as an oxidant", "ωB97M-V": 108.9, "PBE0-D3(BJ)": 103.6, "LC-ωPBE-D3(BJ)": 121.6, "ωB97M-V in C-PCM": 108.8}, {"member": "ClO⁻, as an oxidant", "ωB97M-V": 43.0, "PBE0-D3(BJ)": 49.1, "LC-ωPBE-D3(BJ)": 51.8, "ωB97M-V in C-PCM": 40.9}]}, {"quantity": "the free energy of the whole reaction with the neutral reagent, between separate molecules with no explicit water at 25 °C, in kJ/mol", "methods_and_checks": ["Each cluster is a free molecule, whose name gives the bond that breaks after a dash, or as atoms 1 and 2 of its SMILES, and one step's rate isn't a film's etch rate. The functionals' values are def2-TZVPD single points by PySCF 2.15.1, in SMD water unless another continuum is named, on B3LYP-D4's structures, which a learned potential proposed, and with B3LYP-D4's vibrations. Any CCSD(T) is Psi4 1.11's DLPNO, with MP2's correction to the basis limit and ωB97M-V's solvation. The separate reactants are the cluster alone, and the etchant with its waters, each at 1 mol/L but for water, which is pure.", "Against eight measured equilibria, ωB97M-V's net reactions are 28 kJ/mol (109%) too favourable for the four in which HF replaces a borate's OH, and 6 (47%) off on average for the rest.", {"for": ["HF"], "about": "Against the NBS tables (Wagman et al., J. Phys. Chem. Ref. Data 11, Suppl. 2, 1982), ωB97M-V in SMD hydrates a lone HF 14 kJ/mol (43%) too weakly, and a water 4 kJ/mol (16%) too strongly, which by itself makes the side with HF too high."}], "members": [{"member": "water", "ωB97M-V": -109.8, "PBE0-D3(BJ)": -87.8, "r²SCAN-D4": -102.6, "LC-ωPBE-D3(BJ)": -94.9, "CCSD(T)": -103.9, "ωB97M-V in C-PCM": -113.9}, {"member": "HF", "ωB97M-V": -142.1, "PBE0-D3(BJ)": -117.6, "r²SCAN-D4": -135.6, "LC-ωPBE-D3(BJ)": -125.6, "CCSD(T)": -136.1, "ωB97M-V in C-PCM": -143.5}, {"member": "H₂O₂, as an oxidant", "ωB97M-V": -528.1, "PBE0-D3(BJ)": -501.1, "r²SCAN-D4": -515.2, "LC-ωPBE-D3(BJ)": -516.8, "CCSD(T)": -537.2, "ωB97M-V in C-PCM": -530.3}, {"member": "peracetic acid, as an oxidant", "ωB97M-V": -531.5, "PBE0-D3(BJ)": -502.1, "r²SCAN-D4": -509.1, "LC-ωPBE-D3(BJ)": -521.2, "CCSD(T)": -537.8, "ωB97M-V in C-PCM": -531.7}, {"member": "H₂SO₅, as an oxidant", "ωB97M-V": -550.3, "PBE0-D3(BJ)": -523.1, "r²SCAN-D4": -529.8, "LC-ωPBE-D3(BJ)": -542.6, "CCSD(T)": -557.0, "ωB97M-V in C-PCM": -551.5}], "agreement": {"margin": 4.0, "all methods": {"on_each_member's_sign": {"agree": 5, "disagree": 0}, "on_each_pair's_order": {"agree": 9, "disagree": 1}}, "PBE0-D3(BJ) against ωB97M-V": {"on_each_member's_sign": {"agree": 5, "disagree": 0}, "on_each_pair's_order": {"agree": 9, "disagree": 0, "too_close_to_tell": 1}, "mean_difference": 26.0, "mean_absolute_difference_as_percent_of_the_mean_size": 7.0, "mean_absolute_difference_in_changes_between_members_as_percent_of_their_mean_size": 1.4}, "r²SCAN-D4 against ωB97M-V": {"on_each_member's_sign": {"agree": 5, "disagree": 0}, "on_each_pair's_order": {"agree": 9, "disagree": 0, "too_close_to_tell": 1}, "mean_difference": 13.9, "mean_absolute_difference_as_percent_of_the_mean_size": 3.7, "mean_absolute_difference_in_changes_between_members_as_percent_of_their_mean_size": 3.6}, "LC-ωPBE-D3(BJ) against ωB97M-V": {"on_each_member's_sign": {"agree": 5, "disagree": 0}, "on_each_pair's_order": {"agree": 9, "disagree": 0, "too_close_to_tell": 1}, "mean_difference": 12.1, "mean_absolute_difference_as_percent_of_the_mean_size": 3.3, "mean_absolute_difference_in_changes_between_members_as_percent_of_their_mean_size": 1.7}, "CCSD(T) against ωB97M-V": {"on_each_member's_sign": {"agree": 5, "disagree": 0}, "on_each_pair's_order": {"agree": 9, "disagree": 0, "too_close_to_tell": 1}, "mean_difference": -2.04, "mean_absolute_difference_as_percent_of_the_mean_size": 1.8, "mean_absolute_difference_in_changes_between_members_as_percent_of_their_mean_size": 3.4}, "ωB97M-V in C-PCM against ωB97M-V": {"on_each_member's_sign": {"agree": 5, "disagree": 0}, "on_each_pair's_order": {"agree": 9, "disagree": 0, "too_close_to_tell": 1}, "mean_difference": -1.82, "mean_absolute_difference_as_percent_of_the_mean_size": 0.5, "mean_absolute_difference_in_changes_between_members_as_percent_of_their_mean_size": 0.7}}}]}